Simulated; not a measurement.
{"formula": "La3Sc7Ir4", "space_group": "C2/m", "property": "orbital make-up of the electronic states", "method": {"name": "r²SCAN, with Löwdin's projections of the states", "program": "our DFT code", "known_error": "In our tests on 61 crystals, our DFT code and VASP agreed within 0.05 eV on a centre and 1 point on a share nine times in ten, but another choice of orbitals often changes a share by 10 to 60% of itself, and typically moves a centre by 0.1 eV, or by 0.3 for an early metal's d and 0.7 for a metal's p."}, "notes": ["Our DFT code projects the states on free atoms' orbitals, made orthogonal by Löwdin's method, and our own script averages over energy, so counts and shares are approximate.", "A shell's centre is the mean energy of the middle 80% of its filled states, over all its element's atoms, and its marks are the means around their 10% and 90% points. Its count includes its share of the bonds, so a formally empty shell has one too.", "Energies are from the Fermi level, and states are counted down to −12 eV, or −17 for La 5d and Sc 3d. A shell may have gaps between its marks, so its centre is a mean and needn't be a level. Weight in a distant band can pull a mark far out, and the centre too.", "Densities of states are of both spins, and are converged to about 5%, except beside narrow peaks and in dips. Those at the Fermi level are averaged over about 0.1 eV, so beside a steep edge they take in its tail.", "The rest of the states lies in shells that aren't named, such as most elements' outer s, or in no orbital, as between the atoms. Most metals' empty p shells aren't projected on, so their neighbours' counts and shares take in part of that weight.", "The d shells of La and Sc are wide enough to take in part of the neighbours' states, so their weight in the filled states and at the Fermi level can be too high.", "The f shell of La is empty in the free atom, so its count is mixed in from other states, and its weight in the filled states and at the Fermi level depends much on the projection.", "These states are calculated without spin–orbit coupling, which would split Ir 5d.", "The remaining notes are on the crystal's structure and ground state.", "r²SCAN can give a metal moments that are too large, or that the real one lacks, and can choose the wrong order."], "caution": "The crystal's structure or ground state is in some doubt; see the notes after the results.", "structure": {"cell": {"a": 17.06, "b": 4.413, "c": 10.846, "beta": 127.32}, "sites": [["La", "2a", 0, 0, 0], ["La", "4i", 0.3043, 0, 0.3053], ["Sc", "2c", 0, 0, 0.5], ["Sc", "4i", 0.1662, 0, 0.4222], ["Sc", "4i", 0.305, 0, 0.9705], ["Sc", "4i", 0.4941, 0, 0.7137], ["Ir", "4i", 0.1079, 0, 0.8451], ["Ir", "4i", 0.3314, 0, 0.7185]], "relaxed_in": "r²SCAN", "starting_structure": "a calculated one from the Alexandria database"}, "values": {"filled_shells": {"La 5d": {"electrons_per_atom": 2.4, "centre_eV": -1.87, "lower_mark_eV": -3.9, "upper_mark_eV": -0.2}, "La 4f": {"electrons_per_atom": 0.2, "centre_eV": -1.64, "lower_mark_eV": -3.1, "upper_mark_eV": -0.2}, "Sc 3d": {"electrons_per_atom": 1.8, "centre_eV": -1.72, "lower_mark_eV": -3.5, "upper_mark_eV": -0.2}, "Ir 5d": {"electrons_per_atom": 8.1, "centre_eV": -2.72, "lower_mark_eV": -3.3, "upper_mark_eV": -2.0}}, "states_at_the_fermi_level_per_eV_per_atom": 0.94, "mean_states_per_eV_per_atom_in_ranges_from_the_fermi_level": {"−1.5 to 0 eV": 0.71, "−0.3 to 0 eV": 1.08, "0 to 0.3 eV": 0.99, "0 to 1.5 eV": 1.06}, "shares_at_the_fermi_level_percent": {"Sc 3d": 51, "La 5d": 26, "Ir 5d": 5, "La 4f": 2, "the rest": 16}, "states_at_the_fermi_level_per_eV_per_atom_of_its_element": {"La 5d": 1.12, "La 4f": 0.093, "Sc 3d": 0.96, "Ir 5d": 0.18}}, "ground_state": {"method": "r²SCAN", "program": "our DFT code", "energy_above_hull_meV_per_atom": 100, "magnetic_order": "antiferromagnetic", "kind_of_order_is_decided_in_this_method": false}, "notes_on_the_results": {"notes": ["Within 1.5 eV of the Fermi level the density of states, per eV and atom and averaged over about 0.1 eV, is highest (1.44) at +1.45 eV. Within 1.5 eV of the Fermi level it is lowest (0.47) at −0.90 eV.", "The remaining notes are on the crystal's structure and ground state.", "The magnetic order is undecided, since the lowest states are too close to rank with confidence."]}, "run_times": {"this_property": ["Our DFT code, r²SCAN single point with density of states (28 atoms, 192 k-points, 1,024-point k-mesh for the density of states, spin-polarised): 16 min on 16 vCPUs (AMD EPYC)."]}}